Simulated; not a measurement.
{"formula": "Ag2ZnSiTe4", "space_group": "I-4", "property": "point defect", "of": {"defect": "Zn on Si's site"}, "method": {"name": "r²SCAN+rVV10 supercell at one k-point, searched from several starting structures in PBEsol, corrected for its size, and set against HSE06's band edges", "program": "VASP 6.6.1, with our DFT code for the band edges and the permittivity, and pydefect 0.10.1 for the correction", "known_error": "This sort of defect wasn't checked systematically, but donors' levels deeper than 0.1 eV were 0.4 eV from measured ones on average, and anion vacancies' 0.6 eV; formation energies were 0.5 eV off for Schottky and Frenkel pairs, nearly all in halides, and a like calculation of neutral oxygen vacancies was 0.8 eV off."}, "notes": ["Charges from +2 to −2 were calculated, in a supercell of 48 atoms whose images lie 11.6 Å apart. There, at one mean-value k-point, away from Γ, VASP relaxed twelve defect structures with PBEsol, and then, with r²SCAN+rVV10, the best at each charge that the defect held. A relaxation stops, often at its first step in the second functional, once it is predicted to gain under 4 meV more in the first or 8 meV in the second, and that gain is counted. One that runs out of steps may have up to 50 meV left. The size correction (after Kumagai and Oba) uses a static permittivity of 11.1 to 11.2 by axis.", "The remaining notes are on the crystal's structure and ground state.", "r²SCAN+rVV10 puts Cu's and Ag's filled d levels too high, so such a compound's gap is typically 0.6 to 1.1 eV too narrow, and can close.", "With spin–orbit coupling a gap in r²SCAN+rVV10 is usually too narrow, so it needn't be nearer the real one than the gap without."], "caution": "Some of these results are doubtful; see the notes after them.", "structure": {"cell": {"a": 6.303, "c": 11.82}, "sites": [["Ag", "2a", 0, 0, 0], ["Ag", "2c", 0, 0.5, 0.25], ["Zn", "2b", 0, 0, 0.5], ["Si", "2d", 0, 0.5, 0.75], ["Te", "8g", 0.2242, 0.2593, 0.627]], "relaxed_in": "r²SCAN+rVV10", "starting_structure": "a calculated one, made by putting other elements into a structure from the Materials Project or the Crystallography Open Database and relaxing it with the learned potential PET-OMat"}, "values": {"host_band_gap_eV": 1.56, "stable_charges": [0, -1, -2], "transition_levels": [{"charges": "0/-1", "above_valence_band_eV": 0.08, "below_conduction_band_eV": 1.48, "kind": "probably a shallow acceptor"}, {"charges": "-1/-2", "above_valence_band_eV": 0.42, "below_conduction_band_eV": 1.14}], "formation_energy_with_fermi_level_at_valence_band_top_eV": {"0": 1.59, "-1": 1.67, "-2": 2.09}, "formation_energy_with_fermi_level_in_mid_gap_eV": 0.53, "growth_for_these_energies": {"favours_the_defect": "most", "chemical_potentials_from_elements_at_0_K_eV": {"Zn": -1.07, "Si": -0.24}, "in_equilibrium_with": ["elemental Te", "solid ZnTe from the Materials Project", "solid Ag₈SiTe₆ from Alexandria"]}, "unpaired_electrons": {"0": 0, "-1": 1, "-2": 0}}, "ground_state": {"method": "r²SCAN+rVV10", "program": "our DFT code", "energy_above_hull_meV_per_atom": 0, "magnetic_order": "none"}, "notes_on_the_results": {"notes": ["Aligned by the mean electrostatic potential, HSE06's valence-band top lies 0.28 eV below r²SCAN+rVV10's, and its conduction-band bottom 0.19 eV above r²SCAN+rVV10's, whose gap is 1.08 eV with the supercell's settings. These values leave out spin–orbit coupling, which narrows the ground state's gap by 0.18 eV. Unless it is said below, a deep level stays put while those edges move, so its depth changes by that edge's shift.", "At a charge of 0 and −1 the hole has a wide orbital made of the band's own states, so that hole's energy is counted from the valence-band top, and moves with it from r²SCAN to HSE06.", "At a charge of −2, it has 4 Te at 2.59 Å, where Si had 4 Te at 2.53 Å. At a charge of −1, with one unpaired electron and 41% of the atoms' spin on five Te, it has 4 Te at 2.58 to 2.62 Å, where Si had 4 Te at 2.53 Å. At a charge of 0, it has 4 Te at 2.57 to 2.64 Å, where Si had 4 Te at 2.53 Å.", "The following capture's numbers are only for information, and aren't settled, since a carrier has a wide orbital, which so small a cell confines. At a charge of −1 the defect can capture an electron from the conduction-band bottom, which frees 1.14 eV. The atoms then move, by 1.2 amu^½ Å in mass-weighted distance, and give 0.07 eV to phonons, so the emission peaks at 1.07 eV. Of that relaxation, 0.04 eV is the correction for the cell's size, mostly for the ions' polarisation beyond it. The motion and its forces are only those within the cell. They relax too little within the cell for the phonons' energy to be told from noise, but by a classical estimate the band is 0.14 eV wide at half its height at 300 K. As it came, that energy is 21 meV, for a Huang–Rhys factor of 3.2, which is only for information. The two states' parabolas cross 4.2 eV up, which is the classical barrier to capture without light. Any error in HSE06's gap passes into these energies.", "With the Fermi level at the valence-band top, the formation energy is 2.23 eV at a charge of +2 and 1.78 eV at +1. By these runs those charges are never stable, and in a larger cell the defect may not keep them.", "With the Fermi level less than 0.51 eV below the conduction-band bottom its energy is below zero, so it would form until it had pushed the Fermi level back.", "The level (0/−1) is probably shallow, since nearly all of its depth is the correction for the cell's size. Only the nearest neighbours are listed, so longer bonds may be left out."]}, "run_times": {"this_property": ["Our DFT code, r²SCAN single point, 2 runs (8 atoms): 7 s (36 k-points) and 16 s (200 k-points) on 4 vCPUs (Intel Xeon).", "Our DFT code, r²SCAN single point with band energies, 3 runs (8 atoms): from 10 s (75 k-points, bands at 4 k-points) to 23 s (36 k-points, bands at 62 k-points) on 4 vCPUs (Intel Xeon), summing to 44 s.", "Our DFT code, HSE06 single point with band energies (8 atoms, 75 k-points, bands at 4 k-points): 75 s on 16 vCPUs (Intel Xeon).", "Our DFT code, r²SCAN DFPT Γ-point phonons, permittivity and Born charges with their ground state (8 atoms, 5×5×5 k-mesh, 6×6×6 k-mesh for the field's response in a reduced basis): 12 min on 16 vCPUs (Intel Xeon).", "pydefect, finite-size charge corrections, 14 runs: 1 to 2 s each on 4 vCPUs (Intel Xeon), summing to 27 s.", "Its runs, timed or not, include those on the perfect crystal, and any on an element, but not those behind its hull of competing phases."]}}